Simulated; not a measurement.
{"formula": "Zr2SbAs", "space_group": "P6_3/mmc", "property": "plasma frequency and Fermi velocity", "method": {"name": "r²SCAN", "program": "The DFT code and BoltzTraP2 26.3.1", "known_error": "In our tests on 28 metals, its plasma frequencies missed the measured ones by 13% in the median and were mostly too high, most of all in the magnets Fe and FeSn, at 1.7 and 2.6 times the measured."}, "notes": ["BoltzTraP2 interpolated the bands from 1600 irreducible k-points. The sums over the Fermi surface are at 300 K, without spin–orbit coupling. The plasma frequency is Drude's, unscreened. All electrons are taken to have one mean free path λ, which isn't calculated. Correlations that make electrons heavier are left out."], "structure": {"cell": {"a": 3.935, "c": 13.368}, "sites": [["Zr", "4f", "1/3", "2/3", 0.6075], ["Sb", "2c", "1/3", "2/3", 0.25], ["As", "2a", 0, 0, 0]], "relaxed_in": "r²SCAN", "starting_structure": "a calculated one from the Alexandria database"}, "values": {"plasma_frequency_eV": 2.5, "rms_fermi_velocity_1e5_m_per_s": 4.36, "resistivity_times_mean_free_path_1e-16_ohm_m2": 37.4, "lowest_plasma_frequency_eV": 2.22, "highest_plasma_frequency_eV": 2.62, "resistivity_times_mean_free_path_along_best_axis_1e-16_ohm_m2": 34.0, "resistivity_times_mean_free_path_along_worst_axis_1e-16_ohm_m2": 46.5}, "ground_state": {"method": "r²SCAN", "program": "dft", "energy_above_hull_meV_per_atom": 0, "magnetic_order": "none"}, "notes_on_the_results": {"notes": ["The plasma frequency is 2.62 eV in the ab plane and 2.22 along c, with a root mean square of 2.50. On their own k-mesh, these sums have 0.28 states per eV and atom at the Fermi level.", "The resistivity times λ is 34.0 × 10⁻¹⁶ Ω m² in the ab plane and 46.5 along c, with a harmonic mean of 37.4."]}, "run_times": {"this_property": ["r²SCAN single point with band energies, 2 runs (8 atoms, 300 k-points): 15 s (bands at 57 k-points) and 17 s (bands at 99 k-points) on 4 vCPUs (AMD EPYC).", "r²SCAN single point with band energies, 7 runs (8 atoms, 300 k-points): from 10 s (bands at 224 k-points) to 29 s (bands at 1,600 k-points) on 16 vCPUs (AMD EPYC), summing to 2.0 min.", "BoltzTraP2, band interpolation and Boltzmann transport, 5 runs (8 atoms): from 5 s (7 bands, 99 irreducible k-points) to 21 s (8 bands, 1,600 irreducible k-points) on 4 vCPUs (Intel Xeon), summing to 45 s.", "Together these used 37 vCPU-minutes."]}}